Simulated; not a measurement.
{"formula": "PbO2", "space_group": "Pa-3", "property": "Seebeck coefficient against doping and temperature", "of": {"carriers": "electrons"}, "method": {"name": "Boltzmann equation at a constant relaxation time, on r²SCAN's bands with spin–orbit coupling", "program": "The DFT code and BoltzTraP2 26.3.1", "known_error": "In our tests on six undoped semimetals at 300 K, it had the wrong sign in four, and missed the measured coefficients by 9 to 177 μV/K. In later tests with the DFT code on ScAs and WSi₂, whose bands overlap by over 1 eV, it had the right signs, and missed their small coefficients by up to 7 μV/K. Our only test on a doped crystal whose bands overlap by over 0.1 eV in r²SCAN was Cu₃SbSe₄, which is really a semiconductor, and there it missed measured coefficients by up to 340 μV/K."}, "notes": ["BoltzTraP2 interpolated the bands from 176 k-points that symmetry leaves distinct, and misses further points near the edges by about 4 meV.", "Each mass is that of one parabolic band with as many electrons and the same conductivity or Seebeck coefficient. Those are of the electrons alone, and count the undoped crystal's own among them.", "While one sign of carrier conducts, the coefficient depends on how the relaxation time changes with energy, and not on its length. The second set of values has scattering in proportion to the density of states, which in doped crystals missed measurements by more, nearly always falling short, and sometimes had the wrong sign. Among undoped semimetals it had the measured sign in CoSi, NbP, NbAs, TaAs and ScAs, but on r²SCAN's bands not in Fe₂VAl.", "Doping only moves the Fermi level in the static crystal's bands, which is crude at 10²¹ per cm³. Phonon drag and polarons are left out, and whether the crystal can be so doped or so heated isn't calculated."], "caution": "Some of these results are doubtful; see the notes after them.", "values": {"net_doping_per_cm3": [1e+18, 1e+19, 1e+20, 1e+21], "seebeck_coefficient_microvolt_per_K": {"300 K": [11, 3, -44, null], "600 K": [-23, -25, -49, null], "900 K": [-42, -43, -54, null]}, "seebeck_coefficient_with_scattering_by_density_of_states_microvolt_per_K": {"300 K": [-46, -45, -31, null], "600 K": [-60, -60, -52, null], "900 K": [-66, -65, -60, null]}, "conductivity_over_relaxation_time_1e18_per_ohm_m_s": {"300 K": [5.1, 5.2, 8.0, null], "600 K": [10, 10, 12, null], "900 K": [16, 17, 18, null]}, "undoped_seebeck_coefficient_microvolt_per_K": {"300 K": 12, "600 K": -22, "900 K": -42}, "undoped_seebeck_coefficient_with_scattering_by_density_of_states_microvolt_per_K": {"300 K": -47, "600 K": -60, "900 K": -66}, "undoped_conductivity_over_relaxation_time_1e18_per_ohm_m_s": {"300 K": 5.1, "600 K": 10, "900 K": 16}, "undoped_carriers_of_each_sign_per_cm3": {"300 K": 5.4e+19, "600 K": 1.2e+20, "900 K": 1.9e+20}, "fermi_level_above_the_conduction_band_bottom_eV": {"300 K": [0.2, 0.2, 0.28, null], "600 K": [0.29, 0.29, 0.33, null], "900 K": [0.38, 0.38, 0.41, null]}, "conductivity_mass_in_electron_masses": {"300 K": [0.35, 0.35, 0.36, null], "600 K": [0.36, 0.36, 0.36, null], "900 K": [0.36, 0.36, 0.36, null]}, "seebeck_mass_in_electron_masses": {"300 K": [0.31, 0.31, 0.35, null], "600 K": [0.35, 0.35, 0.36, null], "900 K": [0.36, 0.36, 0.36, null]}, "highest_power_factor_over_relaxation_time_1e10_W_per_m_K2_s": {"300 K": 1.7, "600 K": 5.3, "900 K": 9.2}, "doping_at_that_power_factor_per_cm3": {"300 K": 1e+20, "600 K": 3e+20, "900 K": 4e+20}, "seebeck_coefficient_at_that_power_factor_microvolt_per_K": {"300 K": -39, "600 K": -52, "900 K": -57}, "overlap_of_these_bands_eV": 0.12}, "structure": {"cell": {"a": 5.367}, "sites": [["Pb", "4a", 0, 0, 0], ["O", "8c", 0.3369, 0.3369, 0.3369]], "relaxed_in": "r²SCAN", "starting_structure": "a calculated one from the Materials Cloud three-dimensional crystals database, as copied in the data set Massive Atomic Diversity"}, "ground_state": {"method": "r²SCAN", "program": "dft", "energy_above_hull_meV_per_atom": 35, "magnetic_order": "none"}, "notes_on_the_results": {"notes": ["The undoped crystal's own electrons and holes change the coefficient by 10 μV/K or more up to 10¹⁹ per cm³ at 300 K, up to 10²⁰ at 600 K and up to 10²⁰ at 900 K, and the second set's often at heavier doping and lower temperature too. Those values, of which some even have their sign reversed, hang on the overlap, and on giving electrons and holes the same relaxation time. r²SCAN can close a real gap. HSE06 gives these bands no gap.", "The bands have an overlap of 0.12 eV, against an overlap of 0.12 eV without spin–orbit coupling. A narrow gap or an overlap can change much with the method, and these results with it.", "Within 0.3 eV of their bottom, the conduction bands have minima at Γ (one valley).", "If the real crystal has a gap, even HSE06 may leave it too narrow or closed, since the structure was relaxed without one, which can move the bonds that set it.", "The undoped values hang on the overlap, and the coefficient above all on the assumption that electrons and holes have the same relaxation time. At 300 K the two sets disagree even in its sign, so the bands alone don't settle it.", "A null Seebeck coefficient at one doping is where the Fermi level would lie over 0.5 eV beyond the overlap, which wasn't calculated.", "The highest power factor is sought among the dopings of 10¹⁷ to 10²¹ per cm³ that give the coefficient the carriers' own sign, and leave the Fermi level within 0.5 eV of the overlap. At 300, 600 and 900 K its coefficient is under 100 μV/K in size, so the carriers' own conduction of heat would leave a poor thermoelectric.", "The remaining notes are on the crystal's structure and ground state.", "The crystal lies 35 meV per atom above another structure of this formula, a measured one (COD 9014175) in space group P4_2/mnm.", "The ground state's bands, in r²SCAN, touch or overlap only slightly, and that functional can close a real gap."]}, "run_times": {"this_property": ["r²SCAN+SOC single point with band energies, 4 runs (12 atoms, 432 k-points): from 11 s (bands at 14 k-points) to 26 s (bands at 111 k-points) on 16 vCPUs (AMD EPYC), summing to 66 s.", "BoltzTraP2, band interpolation and Boltzmann transport (12 atoms, 12 bands, 176 irreducible k-points): 8 s on 4 vCPUs (AMD EPYC).", "BoltzTraP2, band interpolation and search for valleys (12 atoms, 12 bands, 176 irreducible k-points): 8 s on 4 vCPUs (AMD EPYC).", "Together these used 19 vCPU-minutes."]}}